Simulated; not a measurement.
{"formula": "NaEu(C2O4)(SO3)·3H2O", "space_group": "P-1", "property": "surface energy and band edges", "of": {"face": "(0 0 1)", "termination": "C, with OH at 0.13 Å beneath it as cut"}, "method": {"name": "r²SCAN+rVV10 on a slab", "program": "dft", "known_error": "Magnets with a gap are untested, and on ten faces of other crystals ionisation energies were on average 0.8 eV too low in r²SCAN and 0.4 eV off in HSE06, and up to 1.7 and 1.1 too low."}, "notes": ["The slab was started in the crystal's magnetic order, and no other was tried at the face.", "Its f electrons can settle in other orbitals than the crystal's, which isn't checked directly. In our tests that moved a metal's surface energy by about 0.1 J/m², and made an oxide's far too high.", "The band edges given are the crystal's own.", "Broken C–O and C–C bonds may be left dangling, and a face that rebonds can have a far lower energy and other band edges.", "The surface stress is rough: in our test on one face of a metal, it went from 0.8 to 1.9 N/m with the mesh and the thickness.", "The moments are sizes, for each element's outermost atoms, however deep those lie. Each is within a sphere whose radius is about 0.4 of its atom's shortest bond, so a change in that bond at the face changes the value by that alone.", "The cut breaks 8.1 Na–O (2.32 to 2.38 Å), 4.1 C–O (1.25 Å), 4.1 H–O (0.98 Å) and 2.0 C–C (1.54 Å) bonds per nm², for the two new faces together.", "The slab's atoms weren't shaken in DFT, so any distortion that orders the orbitals at the face may have been missed. In our tests with a U on six faces whose ions have a choice of orbitals, shaking lowered two surface energies, by 12 and 23%.", "The slab is bare and stoichiometric. A learned potential (PET-OMat) chose its cut and starting positions, from which r²SCAN+rVV10 relaxed it, with its middle held. A reconstruction may have been missed.", "The remaining notes are on the crystal's structure and ground state.", "r²SCAN puts Eu's filled 4f levels too high, which narrows the gap of a compound of divalent Eu or closes it, and its volume can be 5% too small. It also binds trivalent Eu too weakly, by about 0.6 eV for each Eu atom beyond its usual error, in our test against measurement.", "Beside the open 4f shell of trivalent Ce, Eu or Yb, the gap in r²SCAN+rVV10 usually opens at the 4f levels, and was 4 to 8 times too narrow in our tests on five oxides.", "r²SCAN+rVV10 can choose the wrong magnetic order, or give one to a crystal that really has none."], "caution": "Some of these results are doubtful; see the notes after them.", "structure": {"cell": {"a": 6.279, "b": 8.388, "c": 9.484, "alpha": 89.16, "beta": 72.04, "gamma": 69.47}, "sites": [["Na", "2i", 0.2387, 0.4653, 0.0651], ["Eu", "2i", 0.3748, 0.1283, 0.3378], ["H", "2i", 0.0425, 0.2078, 0.9594], ["H", "2i", 0.1152, 0.7162, 0.8754], ["H", "2i", 0.0734, 0.0287, 0.7517], ["H", "2i", 0.1568, 0.1806, 0.7154], ["H", "2i", 0.4254, 0.6925, 0.1959], ["H", "2i", 0.4946, 0.4926, 0.7515], ["C", "2i", 0.0047, 0.4702, 0.5766], ["C", "2i", 0.4709, 0.9197, 0.0232], ["S", "2i", 0.2617, 0.7678, 0.55], ["O", "2i", 0.0028, 0.6977, 0.9648], ["O", "2i", 0.0054, 0.8847, 0.6348], ["O", "2i", 0.11, 0.42, 0.3129], ["O", "2i", 0.1284, 0.3157, 0.577], ["O", "2i", 0.1712, 0.0848, 0.778], ["O", "2i", 0.3746, 0.7029, 0.6727], ["O", "2i", 0.3888, 0.8929, 0.4837], ["O", "2i", 0.4055, 0.9065, 0.1604], ["O", "2i", 0.4711, 0.5711, 0.1667], ["O", "2i", 0.4935, 0.8152, 0.9215]], "relaxed_in": "r²SCAN+rVV10", "starting_structure": "a measured one from the Crystallography Open Database", "slab": {"atoms": 126, "thickness_A": 26.9, "surface_cell": {"a": 6.28, "b": 8.39, "gamma": 69.5}}}, "values": {"surface_energy_J_per_m2": 0.32, "ionisation_energy_eV": 4.0, "electron_affinity_eV": 3.88, "work_function_eV": 3.43, "gap_at_face_eV": 0.0, "tensile_surface_stress_averaged_over_directions_N_per_m": -0.4, "outer_atoms_move_out_from_slab_middle_A": {"C": 0.2}, "moment_within_spheres_of_topmost_atoms_μB": {"Eu": 6.34}, "their_moment_within_spheres_in_the_crystal_μB": {"Eu": 6.01}}, "ground_state": {"method": "r²SCAN+rVV10", "program": "dft", "energy_above_hull_meV_per_atom": 64, "magnetic_order": "ferromagnetic", "kind_of_order_is_decided_in_this_method": false}, "notes_on_the_results": {"notes": ["Relaxing forms new H–O bonds of 0.96 Å in place of severed ones.", "It moves H atoms by up to 3.8 Å, so the values are of a face that has rearranged, and may no longer end as it was cut.", "The slab has next to no gap. That may be because its faces have states of their own, but also because its d or f electrons have filled other orbitals than in the crystal, so all its values are doubtful.", "In the slab's middle the Fermi level lies 0.5 eV above the crystal's gap. In a thick crystal, charge would pass between the face and the inside and bend the bands, so the ionisation energy and the affinity may be too high by about as much.", "A calculation of the band edges in HSE06 failed.", "Another cut of this face, which the learned potential puts about as low or lower, wasn't calculated to the end or failed a check.", "The remaining notes are on the crystal's structure and ground state.", "Its Eu has a moment of about 6 μB, which marks it as trivalent, or nearly so. The real trivalent ion has no moment in its ground state, since its orbital moment, which is left out here, cancels its spin. r²SCAN+rVV10 also puts its one empty majority-spin 4f level at or just above the Fermi level, which closes any real gap or makes it far too narrow.", "The magnetic order is undecided, since the lowest states are too close to rank with confidence."]}, "run_times": {"this_property": ["The learned potential PET-OMat, first guess at the structure, which DFT may not use (42 atoms): 16 s on 4 vCPUs (AMD EPYC).", "The learned potential PET-OMat, screening and relaxations of candidate slabs, 4 runs: from 4.7 min (at most 96 atoms, 1 face) to 15 min (at most 200 atoms, 6 faces) on 16 vCPUs, summing to 38 min.", "r²SCAN+rVV10 relaxation in a fixed cell, 11 runs (spin-polarised, cell with vacuum): from 2.0 min (84 atoms, 30 k-points, 2 steps) to 9.7 min (126 atoms, 20 k-points, 10 steps) on 16 vCPUs (AMD EPYC), summing to 53 min.", "r²SCAN+rVV10 single point, 14 runs (spin-polarised): from 41 s (42 atoms, 90 k-points) to 7.0 min (126 atoms, 63 k-points, cell with vacuum) on 16 vCPUs (AMD EPYC), summing to 47 min.", "r²SCAN+rVV10 single point with band energies, 5 runs (spin-polarised): from 17 s (42 atoms, 18 k-points, bands at 1 k-point) to 8.7 min (126 atoms, 42 k-points, bands at 17 k-points, cell with vacuum) on 16 vCPUs (AMD EPYC), summing to 26 min.", "HSE06 single point with band energies (42 atoms, 18 k-points, bands at 3 k-points, spin-polarised): 80 s on 16 vCPUs (AMD EPYC).", "HSE06 single point, 2 runs (84 atoms, spin-polarised, cell with vacuum): 12 min (8 k-points) and 14 min (9 k-points) on 16 vCPUs (AMD EPYC).", "HSE06 single point, unfinished (84 atoms, 12 k-points, spin-polarised, cell with vacuum): 19 h on 16 vCPUs (AMD EPYC).", "Together these used 351 vCPU-hours.", "These runs were for 4 cuts of its faces together."]}}